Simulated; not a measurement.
{"formula": "Rb3PuNb2O8", "space_group": "P-3m1", "property": "refractive index and optical absorption", "method": {"name": "r²SCAN by independent particles, moved to HSE06's gap, without excitons, local fields, phonons or spin–orbit coupling", "program": "dft", "known_error": "In our test on PbTe, whose gap spin–orbit coupling nearly closes, this method falsely made it a solar cell of 28% efficiency."}, "notes": ["Spin–orbit coupling, which is left out, splits a partly filled f shell, and may change the gap and this spectrum markedly.", "The onsets share the error of HSE06's gap. We have no test on such magnets, and in our tests on four magnetic dioxides of actinides HSE06 missed the measured gap by 0.3 eV on average.", "The remaining notes are on the crystal's structure and ground state.", "A partly filled 5f shell has several states in r²SCAN, and a calculation can end in one that is up to 0.1 eV per atom above the lowest, with another gap and another ranking of the magnetic orders.", "r²SCAN puts the filled 5f levels of plutonium too high and the empty ones too low, so the real gap may be much wider than r²SCAN's, as it was by 1.5 to 2 eV in our tests of three dioxides.", "The ground state's two gaps alone don't show whether spin–orbit coupling has inverted the bands.", "With spin–orbit coupling a gap in r²SCAN is usually too narrow, unless the bands are inverted, so it needn't be nearer the real one than the gap without.", "r²SCAN can choose the wrong magnetic order, or give one to a crystal that really has none."], "caution": "Some of these results are doubtful; see the notes after them.", "structure": {"cell": {"a": 6.231, "c": 7.99}, "sites": [["Rb", "1a", 0, 0, 0], ["Rb", "2d", "1/3", "2/3", 0.3228], ["Pu", "1b", 0, 0, 0.5], ["Nb", "2d", "1/3", "2/3", 0.7673], ["O", "2d", "1/3", "2/3", 0.9911], ["O", "6i", 0.1713, 0.8287, 0.6819]], "relaxed_in": "r²SCAN", "starting_structure": "a calculated one from the Alexandria database"}, "values": {"refractive_index_at_long_wavelengths": 1.78, "electronic_permittivity": 3.16, "refractive_index_at_589_nm": 1.81, "refractive_index_at_589_nm_by_polarisation": {"across c": 1.8, "along c": 1.83}, "birefringence_at_long_wavelengths": 0.039, "birefringence_at_589_nm": 0.034, "abbe_number": 32, "onset_of_direct_absorption_at_1_per_μm_eV": 3.36, "onset_above_band_gap_eV": 0.24, "onset_of_direct_absorption_at_10_per_μm_eV": 4.38, "direct_absorption_at_589_nm_per_μm": 0, "efficiency_of_an_ideal_solar_cell_0.5_μm_thick_by_direct_absorption_percent": 1.1}, "ground_state": {"method": "r²SCAN", "program": "dft", "energy_above_hull_meV_per_atom": 9, "magnetic_order": "ferromagnetic", "kind_of_order_is_decided_in_this_method": false}, "notes_on_the_results": {"notes": ["Spin–orbit coupling takes much of r²SCAN's gap, so this spectrum, which lacks it, may be far from the real one.", "Every transition is moved up by 2.32 eV, which makes the least direct gap 3.17 eV, as in HSE06. The band gap in HSE06 is 3.12 eV, and without phonons nothing is absorbed between the two.", "The transition across r²SCAN's least direct gap, at Γ, is forbidden or nearly so: its Kane energy 2|p|²/m is under 0.01 eV. No transition at that point up to 3.0 eV higher has a mean Kane energy of 1 eV.", "Some polarisation reaches 1 per μm at 3.34 eV, but from 3.45 to 3.80 eV none does, and only at 4.13 eV do they all. By axis, it is first reached at 3.34 eV across c and 4.13 eV along c. In between, the strongest absorption falls back to 0.02 per μm, at 3.73 eV.", "Up to 10 eV, the mean ε₂, smoothed by 0.1 eV, has 5 peaks, of which the lowest in energy and the most prominent are 0.78 at 4.4 eV, 0.87 at 5.3 eV, 0.84 at 6.9 eV and 4.4 at 8.4 eV.", "Sunlight (AM1.5G) offers 1.3 mA/cm² above the band gap of 3.12 eV, of which a film 500 nm thick on a mirror, with no reflection at its front, absorbs 0.4. With only the radiative loss of a perfect absorber with that gap, a film's efficiency would be 1.1%. That is as uncertain as the absorption near the edge.", "The shift exceeds the gap that it corrects, so the strength of the absorption near the edge is uncertain. Where that absorption is strong, the index is uncertain too, even at long wavelengths. In a magnet one shift for all transitions is crude, and those within an ion's own shell, which colour many such crystals, are missing. With Pu, spin–orbit coupling could lower the edge by anything from almost nothing to about 1.2 eV, and no value from this spectrum is corrected for that. If p, d or f levels of Pu form a band edge, spin–orbit coupling mixes them, which can brighten a weak or forbidden transition, though not one that parity forbids, and can shrink the spread between polarisations. r²SCAN misplaces the f levels of Pu, so the transitions from or to them are unreliable.", "A weaker band lies below the main absorption, and the onset at 1 per μm may be either's.", "The remaining notes are on the crystal's structure and ground state.", "The ground state's moments on plutonium are the spins alone, without the orbital moments that spin–orbit coupling brings. The real moments on plutonium, and their order, may be quite different, or they may vanish.", "The magnetic order is undecided, since the lowest states are too close to rank with confidence."]}, "run_times": {"this_property": ["HSE06 single point with band energies, 2 runs (14 atoms, 36 k-points, bands at 3 k-points, spin-polarised): 64 s to 5.5 min each on 16 vCPUs.", "PBEsol+U single point, 2 runs (14 atoms, 18 k-points, spin-polarised): 15 to 16 s each on 4 vCPUs (Intel Xeon).", "PBEsol+U search for the lowest filling of the orbitals (14 atoms, 18 k-points, spin-polarised, light settings): 89 s on 4 vCPUs (Intel Xeon).", "r²SCAN single point with independent-particle optics, 2 runs (14 atoms, 144 k-points, spin-polarised): 1.8 min (1 k-point for the optics, 42 empty bands) and 33 min (75 empty bands, k·p interpolation between the k-points) on 4 vCPUs (Intel Xeon).", "Together these used 4.2 vCPU-hours."]}}